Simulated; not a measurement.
{"material": "amorphous Si₆₆B₃₄ oxynitride with 5% N", "family": "silicate glasses and oxynitrides", "design": {"base": "Si", "second": "B", "second_percent": 34, "third": null, "third_percent": 0, "fourth": null, "fourth_percent": 0, "nitrogen": 5}, "nominal_atomic_percent": {"B": 12.21, "N": 3.2, "O": 60.89, "Si": 23.7}, "method": "One cell of this glass, which learned potentials quenched from the melt and DFT then relaxed. One cell's values scatter about the glass's. Springs kept the hot anions from pairing. So fast a quench leaves more disorder than a real glass has, and the composition may really crystallise or unmix. VASP then calculated the cells in r²SCAN+rVV10 at one k-point, without spin. A cell counts as relaxed if no force is over 0.15 eV/Å. A learned potential proposes how the ions follow a strain or a field, and directions in which it slides are pinned. That can leave one cell's modulus a fifth too high. The moduli are Voigt's averages, an upper bound. Neighbours are counted within 1.32 times the cation's usual distance to its three nearest anions, and their means are over the cations. The mean bond length averages each kind of bond's median. The formation energy is from the elements' crystals and molecules, whose runs had their own cutoff and k-meshes, with no correction. The electrons' responses are plain r²SCAN's. The spectrum is of independent electrons on a finer mesh, with the empty bands raised by HSE06's shift. Tauc's line is fitted where α is 30,000 to 200,000 per cm, and no gap is given where it ends well below the cells' lowest transitions. The index is at 633 nm, from ε∞ in a finite field, with that spectrum's dispersion.", "check_against_measurements": {"summary": "Against measurements on dense films and bulk glasses of oxides and oxynitrides, this method's mean error, and its root-mean-square error in a change, were: density 1% low and 5% (45 cases); Young's modulus 18% low and 21% (29 cases); index 1% high and 3% (34 cases); dielectric constant κ 3% low and 37% (76 cases); Tauc gap 13% low and 23% (31 cases, and 1 with no value). Over amorphous materials of all sorts, they were 1% high and 2% for 50 bond lengths, and 1% high and 13% for 53 coordination numbers. No formation energy or thermal conductivity was compared.", "properties": {"density": {"bar": "met", "least_change_taken_as_resolved": "12%"}, "Young's modulus": {"bar": "missed, with an error in a change of 21% (23% among films), against a bar of 11% and 64% for predicting no change", "least_change_taken_as_resolved": "26%"}, "refractive index": {"bar": "missed, with an error in a change of 4.1% among films, against a bar of 3.5% and 19% for predicting no change", "least_change_taken_as_resolved": "7%"}, "dielectric constant κ": {"bar": "missed, with an error in a change of 37% (45% among films), against a bar of 15% and 90% for predicting no change", "least_change_taken_as_resolved": "57%"}, "Tauc gap": {"bar": "missed, with an error in a change of 23%, against a bar of 9% and 39% for predicting no change", "least_change_taken_as_resolved": "26%"}, "mean bond length": {"bar": "missed, with an error in a change of 2.7% among films, against a bar of 2% and 22% for predicting no change", "least_change_taken_as_resolved": "4%"}, "mean coordination number": {"bar": "missed, with an error in a change of 13% (15% among films), against a bar of 10% and 69% for predicting no change", "least_change_taken_as_resolved": "17%"}}}, "caution": "Some of these results are doubtful; see the notes after them.", "atoms_in_the_cell": {"B": 12, "N": 4, "O": 60, "Si": 24}, "density_g_per_cm3": 2.216, "youngs_modulus_gpa": 61.546, "mean_coordination": 3.611, "mean_bond_length_angstrom": 1.563, "formation_energy_ev_per_atom": -2.684, "bulk_modulus_gpa": 42.983, "shear_modulus_gpa": 24.397, "failures": [], "structure_from_the_learned_potential": {"cubic_cell_side_angstrom": 11.076, "positions_angstrom": {"B": [[9.303, 3.554, 6.176], [0.801, 4.747, 10.547], [5.285, 4.326, 5.741], [8.832, 1.47, 9.985], [6.949, 6.73, 4.275], [3.847, 7.152, 8.652], [5.067, 11.048, 10.938], [6.492, 1.917, 10.208], [6.128, 10.323, 6.018], [8.074, 3.725, 10.999], [2.095, 1.311, 5.33], [3.582, 1.405, 2.082]], "N": [[7.869, 2.301, 10.663], [4.695, 8.06, 8.443], [9.162, 4.984, 5.903], [10.001, 5.122, 3.094]], "O": [[2.7, 1.599, 1.263], [9.932, 6.612, 0.786], [0.499, 5.792, 9.677], [1.388, 1.626, 8.383], [9.852, 10.322, 4.929], [6.702, 7.903, 1.727], [7.427, 10.088, 0.605], [7.486, 10.219, 5.977], [3.41, 0.969, 5.356], [8.473, 0.181, 9.623], [7.635, 6.221, 8.002], [6.483, 4.904, 6.028], [0.691, 4.932, 5.092], [10.535, 3.008, 6.368], [5.332, 5.64, 1.886], [4.63, 10.377, 0.999], [4.392, 7.728, 0.54], [5.567, 4.854, 8.886], [10.466, 0.256, 7.394], [7.773, 3.452, 3.613], [8.163, 0.99, 4.115], [4.715, 4.538, 4.487], [7.605, 7.122, 5.426], [1.122, 8.268, 9.103], [0.88, 6.881, 2.478], [0.46, 10.707, 9.757], [1.339, 3.612, 10.072], [8.214, 4.236, 1.197], [3.583, 3.023, 8.975], [7.573, 5.975, 3.313], [9.183, 8.691, 10.315], [4.699, 3.589, 6.747], [8.048, 4.592, 9.943], [8.222, 2.713, 6.122], [5.46, 10.613, 4.845], [0.473, 9.171, 6.483], [4.891, 10.524, 9.696], [1.652, 4.034, 7.448], [2.635, 9.514, 10.815], [2.892, 6.286, 8.839], [1.125, 0.371, 5.38], [5.717, 1.178, 11.065], [5.451, 10.259, 7.178], [3.232, 6.261, 3.224], [9.259, 8.802, 1.884], [4.515, 1.257, 2.985], [10.502, 7.179, 5.009], [1.015, 6.738, 7.066], [0.589, 4.785, 0.821], [2.832, 8.759, 2.341], [7.011, 9.196, 9.106], [10.086, 1.848, 9.562], [6.49, 6.521, 10.603], [1.808, 2.631, 5.214], [0.366, 8.796, 0.498], [5.93, 2.069, 4.981], [1.906, 7.913, 4.709], [5.611, 6.975, 4.16], [7.565, 9.701, 3.418], [6.053, 2.327, 8.961]], "Si": [[10.992, 10.612, 6.042], [4.741, 5.798, 3.429], [7.746, 5.837, 6.424], [5.737, 6.905, 0.906], [4.796, 0.972, 4.566], [6.935, 5.599, 9.345], [10.316, 5.592, 4.747], [8.024, 9.816, 10.175], [10.923, 5.827, 1.812], [0.925, 3.667, 6.052], [0.031, 0.828, 8.771], [7.51, 2.318, 4.712], [1.141, 9.362, 10.282], [8.293, 10.533, 4.598], [7.688, 9.155, 1.922], [1.304, 6.744, 8.652], [5.499, 9.491, 8.602], [2.006, 3.079, 8.72], [8.37, 4.672, 2.754], [3.608, 9.094, 0.942], [9.964, 8.202, 0.575], [2.206, 7.494, 3.173], [5.004, 3.427, 8.352], [0.726, 7.745, 5.813]]}}, "structure_relaxed_by_dft": {"cubic_cell_side_angstrom": 11.089, "positions_angstrom": {"B": [[9.314, 3.56, 6.192], [0.806, 4.766, 10.563], [5.302, 4.333, 5.737], [8.844, 1.473, 9.991], [6.954, 6.739, 4.267], [3.866, 7.167, 8.675], [5.074, 11.059, 10.949], [6.505, 1.921, 10.212], [6.134, 10.331, 6.033], [8.084, 3.728, 11.008], [2.103, 1.303, 5.353], [3.571, 1.368, 2.093]], "N": [[7.886, 2.305, 10.66], [4.742, 8.042, 8.418], [9.173, 4.991, 5.915], [10.007, 5.132, 3.1]], "O": [[2.692, 1.525, 1.262], [9.934, 6.618, 0.794], [0.502, 5.808, 9.686], [1.394, 1.636, 8.4], [9.867, 10.341, 4.937], [6.715, 7.916, 1.728], [7.433, 10.101, 0.606], [7.495, 10.213, 5.988], [3.423, 0.973, 5.383], [8.489, 0.178, 9.641], [7.639, 6.233, 8.005], [6.502, 4.907, 6.026], [0.689, 4.931, 5.096], [10.549, 3.017, 6.39], [5.337, 5.654, 1.876], [4.631, 10.395, 1.004], [4.4, 7.749, 0.536], [5.566, 4.866, 8.899], [10.492, 0.261, 7.402], [7.789, 3.456, 3.626], [8.162, 0.987, 4.14], [4.736, 4.547, 4.48], [7.613, 7.131, 5.422], [1.129, 8.289, 9.107], [0.878, 6.893, 2.482], [0.466, 10.726, 9.774], [1.356, 3.634, 10.087], [8.229, 4.234, 1.195], [3.593, 3.034, 8.977], [7.571, 5.971, 3.31], [9.186, 8.698, 10.331], [4.717, 3.597, 6.749], [8.038, 4.602, 9.958], [8.23, 2.717, 6.137], [5.471, 10.633, 4.854], [0.458, 9.176, 6.494], [4.894, 10.517, 9.713], [1.656, 4.046, 7.462], [2.635, 9.523, 10.83], [2.897, 6.317, 8.884], [1.137, 0.354, 5.386], [5.725, 1.177, 11.062], [5.454, 10.28, 7.194], [3.236, 6.275, 3.225], [9.271, 8.814, 1.886], [4.496, 1.255, 3.007], [10.514, 7.182, 5.022], [1.025, 6.749, 7.077], [0.59, 4.806, 0.822], [2.832, 8.772, 2.343], [7.016, 9.211, 9.119], [10.1, 1.85, 9.564], [6.491, 6.542, 10.608], [1.806, 2.623, 5.243], [0.364, 8.79, 0.486], [5.934, 2.081, 4.989], [1.899, 7.927, 4.712], [5.615, 6.99, 4.149], [7.582, 9.711, 3.424], [6.065, 2.34, 8.965]], "Si": [[11.009, 10.624, 6.05], [4.746, 5.808, 3.42], [7.755, 5.849, 6.423], [5.747, 6.922, 0.903], [4.803, 0.978, 4.582], [6.937, 5.618, 9.351], [10.325, 5.594, 4.754], [8.03, 9.83, 10.187], [10.932, 5.837, 1.823], [0.927, 3.672, 6.067], [0.035, 0.833, 8.783], [7.518, 2.325, 4.726], [1.142, 9.375, 10.294], [8.303, 10.54, 4.611], [7.698, 9.172, 1.925], [1.308, 6.762, 8.663], [5.504, 9.494, 8.61], [2.014, 3.089, 8.735], [8.378, 4.673, 2.754], [3.611, 9.11, 0.945], [9.97, 8.208, 0.575], [2.205, 7.506, 3.176], [5.016, 3.437, 8.355], [0.725, 7.754, 5.821]]}}, "notes_on_the_results": {"known_limit": "Over the 6 cells of amorphous Si₆₆B₃₄ oxynitride with 5% N, 4 of the 74 B atoms have only two neighbours. The learned potential's fast quench often leaves such atoms, so boron's coordination here, and the properties that depend on it, needn't be a real glass's."}, "run_times": ["melt and quench on the learned potential PET-MAD-S 1.6 (with VASP's single points, to correct its pressure), 6 runs (98 to 103 atoms): 6,186 to 8,020 s each on 4 vCPUs (AMD EPYC).", "r²SCAN+rVV10 relaxation in VASP, 6 runs (98 to 103 atoms): 346 to 1,033 s each on 16 vCPUs (AMD EPYC).", "r²SCAN response to a field in VASP, 4 runs (98 to 103 atoms): 1,071 to 2,017 s each on 16 vCPUs (AMD EPYC, Intel Xeon).", "r²SCAN+rVV10 force constants in VASP, 4 runs (98 to 103 atoms): 376 to 825 s each on 16 vCPUs (AMD EPYC, Intel Xeon).", "r²SCAN+rVV10 elastic constants in VASP, 6 runs (98 to 103 atoms): 587 to 1,215 s each on 16 vCPUs (AMD EPYC, Intel Xeon).", "HSE06 levels in VASP, 4 runs (98 to 103 atoms): 77 to 177 s each on 16 vCPUs (AMD EPYC).", "r²SCAN optical spectrum in VASP, 4 runs (98 to 103 atoms): 506 to 832 s each on 16 vCPUs (AMD EPYC).", "r²SCAN response to a field in VASP (again, by damped steps, as the Born charges had missed their sum rule), 3 runs (98 to 103 atoms): 1,675 to 2,417 s each on 16 vCPUs (AMD EPYC, Intel Xeon)."]}